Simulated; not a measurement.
{"formula": "LiEuP4O12", "space_group": "C2/c", "property": "band gap and magnetic moments under pressure", "method": {"name": "r²SCAN, from cells of slightly less and more volume with the shape and atoms relaxed, at 0 K", "program": "dft", "known_error": "In our tests of r²SCAN on nine mostly stiff crystals without moments, the gap's dE/d ln V was on average 1.0 eV from the measured one and its dE/dP 7 meV per GPa, though a soft crystal's error per GPa can be many times that, and those tests say nothing of a magnet's slopes."}, "notes": ["The remaining notes are on the crystal's structure and ground state.", "r²SCAN puts Eu's filled 4f levels too high, which narrows the gap of a compound of divalent Eu or closes it, and its volume can be 5% too small. It also binds trivalent Eu too weakly, by about 0.6 eV for each Eu atom beyond its usual error, in our test against measurement.", "Beside the open 4f shell of trivalent Ce, Eu or Yb, the gap in r²SCAN usually opens at the 4f levels, and was 4 to 8 times too narrow in our tests on five oxides.", "r²SCAN can choose the wrong magnetic order, or give one to a crystal that really has none."], "caution": "The crystal's structure or ground state is in some doubt; see the notes after the results.", "values": {"gap_slope_with_pressure_meV_per_GPa": 31.3, "gap_slope_with_log_volume_eV": -1.75, "least_direct_gap_slope_with_log_volume_eV": -1.76, "log_moment_slope_with_log_volume": 0.09, "hydrostatic_bulk_modulus_GPa": 56.0}, "structure": {"cell": {"a": 16.35, "b": 7.051, "c": 9.704, "beta": 126.11}, "sites": [["Li", "4e", 0, 0.2027, 0.25], ["Eu", "4e", 0, 0.6989, 0.25], ["P", "8f", 0.1376, 0.0586, 0.1614], ["P", "8f", 0.1478, 0.3414, 0.5958], ["O", "8f", 0.0646, 0.0067, 0.2009], ["O", "8f", 0.0732, 0.4046, 0.4159], ["O", "8f", 0.1138, 0.2226, 0.047], ["O", "8f", 0.1284, 0.3812, 0.7249], ["O", "8f", 0.1591, 0.1173, 0.5842], ["O", "8f", 0.2439, 0.0862, 0.3432]], "relaxed_in": "r²SCAN", "starting_structure": "a calculated one from the Materials Project"}, "ground_state": {"method": "r²SCAN", "program": "dft", "energy_above_hull_meV_per_atom": 0, "band_gap_eV": 0.78, "magnetic_order": "ferromagnetic", "kind_of_order_is_decided_in_this_method": false}, "notes_on_the_results": {"notes": ["With 2% less and more volume (steps of 0.02 in ln V), and the shape and atoms relaxed, in the same magnetic order, the pressure changes by +1.17 and −1.07 GPa, which is a bulk modulus of 56.0 GPa. Each 1% of volume changes a by 0.34%, b by 0.33% and c by 0.49%, and the angles too.", "The r²SCAN gap changes by +32 meV when squeezed and by −38 meV when stretched, so dE/d ln V is −1.75 eV and dE/dP is 31.3 meV per GPa.", "The gap stays direct, so the least direct gap has nearly the same slope.", "The integral of the spin density's size, which is 0.34 μB per atom, changes by −0.16% when squeezed and by +0.19% when stretched, so d ln m/d ln V is 0.09. The net moment doesn't change.", "The remaining notes are on the crystal's structure and ground state.", "Its Eu has a moment of about 6 μB, which marks it as trivalent, or nearly so. The real trivalent ion has no moment in its ground state, since its orbital moment, which is left out here, cancels its spin. r²SCAN also puts its one empty majority-spin 4f level at or just above the Fermi level, which closes any real gap or makes it far too narrow.", "The magnetic order is undecided, since the lowest states are too close to rank with confidence."]}, "run_times": {"this_property": ["r²SCAN relaxation in a fixed cell, 9 runs (36 atoms, 96 k-points, spin-polarised): from 62 s (4 steps) to 2.0 min (7 steps) on 16 vCPUs (AMD EPYC), summing to 13 min.", "r²SCAN single point with band energies, 3 runs (36 atoms, 96 k-points, bands at 53 k-points, spin-polarised): 43 to 48 s each on 16 vCPUs (AMD EPYC), summing to 2.2 min.", "Together these used 4.1 vCPU-hours."]}}